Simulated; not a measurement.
{"formula": "LiAlSi2O6", "space_group": "C2/c", "property": "point defect", "of": {"defect": "interstitial H"}, "method": {"name": "HSE06 supercell at one k-point, with the atoms held where r²SCAN left them after a search in PBEsol, and corrected for its size", "program": "VASP 6.6.1, with our DFT code for the band gap and the permittivities, and pydefect 0.10.1 for the correction", "known_error": "Hydrogen's levels were 0.09 eV from measured ones on average in eight semiconductors, though in wide gaps it came out deep where a shallow state is also seen."}, "notes": ["Charges from +1 to −1 were calculated, in a supercell of 80 atoms whose images lie 9.5 Å apart. There, at one mean-value k-point, away from Γ, VASP relaxed eleven defect structures with PBEsol, and then, with r²SCAN, the best at each charge that the defect held. A relaxation stops, often at its first step in the second functional, once it is predicted to gain under 4 meV more in the first or 8 meV in the second, and that gain is counted. One that runs out of steps may have up to 50 meV left. The size correction (after Kumagai and Oba) uses a static permittivity of 7.0 to 13.4 by axis.", "Only its likeliest places were calculated, so a lower one may have been missed. Only the nearest neighbours are listed, so longer bonds may be left out.", "The remaining notes are on the crystal's structure and ground state.", "The gap in r²SCAN is typically 20 to 30% too narrow, by our tests."], "caution": "Some of these results are doubtful; see the notes after them.", "values": {"host_band_gap_eV": 7.54, "stable_charges": [1, -1], "transition_levels": [{"charges": "+1/-1", "above_valence_band_eV": 4.91, "below_conduction_band_eV": 2.63}]}, "structure": {"cell": {"a": 9.495, "b": 8.388, "c": 5.221, "beta": 110.42}, "sites": [["Li", "4e", 0, 0.2284, 0.25], ["Al", "4e", 0, 0.5929, 0.25], ["Si", "8f", 0.2061, 0.0937, 0.7416], ["O", "8f", 0.1095, 0.4171, 0.1416], ["O", "8f", 0.1348, 0.2673, 0.6997], ["O", "8f", 0.1441, 0.0158, 0.4367]], "relaxed_in": "r²SCAN", "starting_structure": "a measured one from the Crystallography Open Database"}, "ground_state": {"method": "r²SCAN", "program": "our DFT code", "energy_above_hull_meV_per_atom": 7, "magnetic_order": "none"}, "notes_on_the_results": {"notes": ["VASP then ran HSE06 on three of the defect's structures and on the perfect cell, with the atoms held. Those are the states that were stable in r²SCAN or might become so, and the hybrid hasn't tested any other charge. The valence-band top is the perfect cell's highest level, moved by r²SCAN's step from its k-point to the true top, and the gap of 7.5 eV is HSE06's by our DFT code.", "As the Fermi level rises through the gap, the defect's charge goes from +1 to −1. (+1/−1) lies 4.91 eV above the valence-band top and 2.63 eV below the conduction-band bottom. It takes more than one electron at once (negative U), and there the charge 0 lies 1.33 eV higher.", "Counting from the valence-band top, the study from r²SCAN's energies, in the same gap, has (+1/−1) at 4.89 eV.", "At a charge of +1, it has 1 O at 1.01 Å. At a charge of −1, it has 1 Si at 1.52 Å.", "HSE06 often makes so wide a gap too narrow, by a few tenths of an eV or, in the widest, by over 2 eV, so levels may lie further from one edge or both than is given, and one just inside the true gap may be missed."]}, "run_times": {"this_property": ["Our DFT code, r²SCAN single point (20 atoms, 48 k-points): 7 s on 4 vCPUs (AMD EPYC).", "Our DFT code, HSE06 single point with band energies (20 atoms, 30 k-points, bands at 1 k-point): 32 s on 16 vCPUs (AMD EPYC).", "Our DFT code, r²SCAN single point with band energies (20 atoms, 96 k-points, bands at 4 k-points): 13 s on 4 vCPUs (AMD EPYC).", "Our DFT code, r²SCAN DFPT Γ-point phonons, permittivity and Born charges with their ground state (20 atoms, 48 k-points, further k-points of its own for the field's response): 26 s on 16 vCPUs (AMD EPYC).", "pydefect, finite-size charge corrections, 13 runs: 2 to 3 s each on 4 vCPUs (AMD EPYC), summing to 30 s.", "Its runs, timed or not, include those on the perfect crystal, and the semilocal search for the defect's structures."]}}